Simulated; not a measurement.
{"step": "SiHN(C(CH3)(NCH3))(CH3)* → SiN(C(CH3)(NCH3))(CH3)* + H*", "face": "CoSi₂(111)", "about": "Part of a network of reactions for the thermal atomic layer deposition of CoSi2 on itself. The slab was cut from the crystal at rev-vdW-DF2's lattice (a = 5.349 Å), and is 10.7 Å thick, with its lowest 50% of atoms held and Si outermost. In rev-vdW-DF2 it had the lowest surface energy of 18 endings of 9 low-index faces that aren't polar, each in its smallest cell, at chemical potentials midway between those of the film's equilibria with its two neighbouring solids. In rev-vdW-DF2's tests of this slab with Cl, CO and an adatom, a finer k-mesh than the energies' moved an energy of adsorption by up to 0.02 eV (1.6%), a wider cell (where the site was the same) by 0.01 eV (1.2%), and more held layers by 0.09 eV (7.5%), where the percentages are of those energies' mean size.", "method": "Plane-wave PAW DFT in our DFT code. rev-vdW-DF2 made the structures and vibrations, from starts that learned potentials proposed, and r²SCAN+rVV10, optB88-vdW and RPBE are single points on those structures. optB88-vdW is close kin to rev-vdW-DF2, so their agreement shows little, and RPBE has no dispersion, so it binds large fragments too weakly. A star marks what is adsorbed. Each fragment is alone in its cell on a clean face, where a film that grows is crowded and rough. Energies are electronic, with no zero-point energy unless they say so. The slab is Co36Si72, with its lowest 54 atoms held, in a cell of 1.12 nm² by 27.5 Å, with a dipole correction. Its k-mesh is 2×2 shifted for structures and 3×3 shifted for energies, which are extrapolated from a Gaussian smearing of 0.2 eV. Each energy had a search for lower electronic states. rev-vdW-DF2's also tested for a magnet, and the other methods have spin only where it found one. Wavenumbers are with the slab held still, so by the reduced mass the stretch of a bond to one of its atoms is too low, by up to about half where that atom is much the lighter. Reactants and products are each at their lowest found, and apart, from runs that aren't among those timed here. Atoms count as bonded within 1.22 times the sum of their covalent radii plus 0.1 Å, and hollows of different stacking aren't told apart.", "search": "The learned potential PET-MAD began 18 scans and 40 guesses with the bonds half made, and refined the lowest, which it also tried at 24 other places. Another learned potential climbed from 32 copies of the lowest tops. DFT tried 2 of the lowest paths, and a lower one may exist. Moves between sites and conformers are taken to be faster than the step. One calculator jumped between all these structures, which is the likely cause of any warning on its trajectory's energy.", "known_errors": ["Against 15 barriers of small molecules on Ru, Rh, Ir and NiAl, derived from measurements (three are those of functionals that match molecular beams, one of them RPBE), the mean absolute error was 0.41 eV (46% of the mean size) in rev-vdW-DF2, 0.50 (55%) in r²SCAN+rVV10, 0.35 (39%) in optB88-vdW and 0.16 (18%) in RPBE. On average rev-vdW-DF2 put the 7 from the gas 0.56 eV (77%) too low, the 5 splittings on the surface 0.29 eV (31%) too low and the 3 recombinations 0.28 eV (22%) too high. In rev-vdW-DF2, 29 differences between them of over 0.2 eV (0.87 on average) were 58% off, and 86% had the right sign. So rev-vdW-DF2 missed our pass mark (0.2 eV and 25%, with differences under 50% off and 85% right in sign). RPBE met it. Trends between faces are barely tested. No measured case had a halogen, a precursor or a large ligand, or was on Mo or a silicide.", "A random 162 steps were searched again on PET-MAD alone, about three times as hard and from another seed. In rev-vdW-DF2 its top was over 0.1 eV lower (about 14% of a typical barrier) in 24, and that much higher in 11. Only 10 of the lower ones were converged saddles that lead to the products, and those were at most 0.5 eV lower.", "As a test of the program alone, VASP made r²SCAN+rVV10 single points on the same structures for 1099 steps of smaller fragments without spin. Its barriers differed from our DFT code's by a mean 0.004 eV (0.6% of their mean size), and by at most 0.03."], "outcome": "The top is a saddle that was converged on DFT's forces, with a negative curvature along its mode. DFT relaxations from its two sides gave the structures before and after it. Those could stop at 0.05 eV/Å, so either may be a shelf and no true minimum.", "top_above_the_reactants_eV": {"rev-vdW-DF2": 1.06, "r²SCAN+rVV10": 1.18, "optB88-vdW": 1.1, "RPBE": 1.04, "range": "0.14 eV, 13% of their mean size (0.12 eV without RPBE)"}, "reaction_energy_eV": {"rev-vdW-DF2": -0.38, "r²SCAN+rVV10": -0.6, "optB88-vdW": -0.21, "RPBE": -0.77, "range": "0.56 eV, 114% of their mean size (0.39 eV without RPBE)", "signs": "agree"}, "rates": {"about": "By transition-state theory, at kT/h over the highest in free energy of the top and the two sides, with no tunnelling, diffusion or count of equivalent paths. Where two fragments meet, a constant is per site, and is to be multiplied by both coverages. The adsorbate's atoms vibrate harmonically on a rigid slab, with imaginary modes and those under 50 cm⁻¹ raised to that, which understates the entropy of what is loosely bound.", "°C": [200, 300, 400], "forward": {"rev-vdW-DF2_zero_point_change_to_the_top_eV": -0.1, "rev-vdW-DF2_prefactor_over_the_top_at_300_°C_per_s": "1.3e+13", "log10_rate_constant_per_s": {"rev-vdW-DF2": [2.8, 4.7, 6.0], "r²SCAN+rVV10": [1.5, 3.6, 5.1], "optB88-vdW": [2.5, 4.4, 5.7], "RPBE": [3.1, 4.9, 6.2], "range": [1.6, 1.3, 1.1], "range_without_RPBE": [1.3, 1.1, 0.9]}}, "backward": {"rev-vdW-DF2_zero_point_change_to_the_top_eV": -0.08, "rev-vdW-DF2_prefactor_over_the_top_at_300_°C_per_s": "1.0e+13", "log10_rate_constant_per_s": {"rev-vdW-DF2": [-1.5, 1.1, 2.9], "r²SCAN+rVV10": [-5.1, -1.9, 0.4], "optB88-vdW": [0.0, 2.3, 4.0], "RPBE": [-5.4, -2.1, 0.2], "range": [5.4, 4.4, 3.8], "range_without_RPBE": [5.1, 4.2, 3.6]}}}, "in_rev-vdW-DF2": {"apart": {"SiHN(C(CH3)(NCH3))(CH3)*": "N to 1 Si; Si to 1 Co and 1 Si", "SiN(C(CH3)(NCH3))(CH3)*": "N to 1 Si; Si to 3 Co and 4 Si", "H*": "H to 1 Co and 1 Si"}, "along_the_path": {"before": {"eV_against_the_top_on_the_structures_mesh": -1.06, "parting_Si16–H17_Å": 1.5, "bonded": "N to 1 Si; Si to 1 Co and 1 Si"}, "top": {"eV_against_the_top_on_the_structures_mesh": 0.0, "parting_Si16–H17_Å": 2.02, "bonded": "N to 1 Si; Si to 1 Co and 2 Si; H to 1 Si"}, "after": {"eV_against_the_top_on_the_structures_mesh": -0.21, "parting_Si16–H17_Å": 2.9, "bonded": "N to 1 Si; Si to 1 Co and 1 Si; H to 1 Si"}}, "at_the_top": {"bonds_to_the_slab_Å": {"N5–Si(s)": [1.9], "Si16–Co(s)": [2.21], "Si16–Si(s)": [2.33, 2.78], "H17–Si(s)": [1.64]}, "own_bonds_Å": {"C1–N5": 1.47, "N5–C6": 1.34, "C6–C7": 1.5, "C6–N11": 1.34, "N11–C12": 1.47, "N11–Si16": 1.85}, "bader_charge_e": -0.53, "bader_charges_e": {"C1": 0.31, "N5": -1.36, "C6": 1.02, "C7": 0.02, "N11": -1.41, "C12": 0.32, "Si16": 0.83}, "work_function_eV": {"clean": 5.15, "with_it": 3.54}, "d_band_centre_of_the_bonded_atoms_when_clean_eV": -1.26, "largest_move_of_a_slab_atom_Å": 0.23, "wavenumbers_cm-1": "626i 47 65 91 104 117 165 203 211 224 234 254 287 309 357 413 440 467 529 546 637 827 951 1001 1028 1087 1096 1112 1139 1156 1345 1350 1371 1379 1409 1411 1428 1441 1443 1453 1459 1496 2899 2932 2950 2991 2995 3022 3024 3027 3061", "structure_Å": "C1 0.00 0.00 2.58; H2 -0.07 -0.03 3.68; H3 0.53 0.92 2.27; H4 -1.02 0.04 2.17; N5 0.65 -1.21 2.07; C6 1.59 -1.77 2.83; C7 2.28 -0.99 3.92; H8 1.84 -1.20 4.91; H9 3.34 -1.26 3.96; H10 2.21 0.09 3.72; N11 1.94 -3.04 2.60; C12 3.04 -3.66 3.35; H13 4.01 -3.22 3.05; H14 2.90 -3.56 4.44; H15 3.08 -4.73 3.09; Si16 0.98 -4.17 1.49; H17 -0.85 -5.02 1.67; Si(s) 0.56 -1.56 0.20; Co(s) 0.60 -3.69 -0.64; Si(s) -1.30 -4.93 0.10; Si(s) 2.57 -4.99 -0.01"}}, "run_times": ["a search for a fragment's poses with the learned potential PET-MAD (125 atoms): 1,309 s on 16 vCPUs (AMD EPYC).", "a search for a step's saddles with the learned potential PET-MAD (125 atoms): 2,072 s on 16 vCPUs (AMD EPYC).", "rev-vdW-DF2 search for a saddle and its ends in our DFT code, with the learned potential PET-MAD choosing the steps (125 atoms): 1,136 s on 16 vCPUs (AMD EPYC).", "rev-vdW-DF2 relaxation of a slab in our DFT code (108 atoms): 32 s on 16 vCPUs (AMD EPYC).", "rev-vdW-DF2 single point on a slab in our DFT code, with a search for lower electronic states, 3 runs (108 to 125 atoms): 19 to 474 s each on 16 vCPUs (AMD EPYC).", "r²SCAN+rVV10 single point on a slab in our DFT code, with a search for lower electronic states, 2 runs (108 to 125 atoms): 115 to 205 s each on 16 vCPUs (AMD EPYC).", "optB88-vdW single point on a slab in our DFT code, with a search for lower electronic states, 2 runs (108 to 125 atoms): 45 to 86 s each on 16 vCPUs (AMD EPYC).", "RPBE single point on a slab in our DFT code, with a search for lower electronic states, 2 runs (108 to 125 atoms): 34 to 81 s each on 16 vCPUs (AMD EPYC).", "searches for saddles and their ends with a learned potential, and not DFT (125 atoms): 32 s on one shared H100.", "rev-vdW-DF2 force constants of an adsorbate by finite differences in our DFT code, 3 runs (125 atoms): 799 to 959 s each on 16 vCPUs (AMD EPYC)."]}